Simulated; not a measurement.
{"formula": "Sc3MgO", "space_group": "Pmmm", "property": "plasma frequency and Fermi velocity", "method": {"name": "r²SCAN", "program": "The DFT code and BoltzTraP2 26.3.1", "known_error": "In our tests on 28 metals, its plasma frequencies missed the measured ones by 13% in the median and were mostly too high, most of all in the magnets Fe and FeSn, at 1.7 and 2.6 times the measured."}, "notes": ["BoltzTraP2 interpolated the bands from 360 irreducible k-points. The sums over the Fermi surface are at 300 K, without spin–orbit coupling. The plasma frequency is Drude's, unscreened. All electrons are taken to have one mean free path λ, which isn't calculated. Correlations that make electrons heavier are left out."], "values": {"plasma_frequency_eV": 3.14, "rms_fermi_velocity_1e5_m_per_s": 3.3, "resistivity_times_mean_free_path_1e-16_ohm_m2": 17.9, "lowest_plasma_frequency_eV": 2.33, "highest_plasma_frequency_eV": 4.07, "resistivity_times_mean_free_path_along_best_axis_1e-16_ohm_m2": 11.5, "resistivity_times_mean_free_path_along_worst_axis_1e-16_ohm_m2": 26.8}, "structure": {"cell": {"a": 3.302, "b": 4.335, "c": 6.493}, "sites": [["Sc", "1a", 0, 0, 0], ["Sc", "2t", 0.5, 0.5, 0.2362], ["Mg", "1c", 0, 0, 0.5], ["O", "1e", 0, 0.5, 0]], "relaxed_in": "r²SCAN", "starting_structure": "a calculated one from the Alexandria database"}, "ground_state": {"method": "r²SCAN", "program": "dft", "energy_above_hull_meV_per_atom": 44, "magnetic_order": "none"}, "notes_on_the_results": {"notes": ["The plasma frequency is 4.07 eV along a, 2.76 along b and 2.33 along c, with a root mean square of 3.14. On their own k-mesh, these sums have 0.65 states per eV and atom at the Fermi level.", "The resistivity times λ is 11.5 × 10⁻¹⁶ Ω m² along a, 23.1 along b and 26.8 along c, with a harmonic mean of 17.9.", "The remaining notes are on the crystal's structure and ground state.", "The crystal lies 44 meV per atom above another structure of this formula, one from OQMD in space group Pm-3m."]}, "run_times": {"this_property": ["r²SCAN single point with band energies, 3 runs (5 atoms, 480 k-points): from 12 s (bands at 140 k-points) to 16 s (bands at 320 k-points) on 4 vCPUs (AMD EPYC), summing to 41 s.", "BoltzTraP2, band interpolation and Boltzmann transport, 2 runs (5 atoms, 4 bands): 4 s (140 irreducible k-points) and 5 s (360 irreducible k-points) on 4 vCPUs (AMD EPYC).", "Together these used 3.3 vCPU-minutes."]}}